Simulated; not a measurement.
{"formula": "AuAsSe", "space_group": "Pca2_1", "property": "Seebeck coefficient against doping and temperature", "of": {"carriers": "holes"}, "method": {"name": "Boltzmann equation at a constant relaxation time, on HSE06's bands with spin–orbit coupling, as our own script fitted them to its levels and r²SCAN's", "program": "The DFT code and BoltzTraP2 26.3.1", "known_error": "In our tests on 16 doped crystals with gaps under 1 eV in r²SCAN, it missed 66 measured coefficients by 20 μV/K in the median, and nine in ten by under 70. Our checks add no k-points between the lines that a note describes, so a value can occasionally be off by several times what they show, above all where many bands cross near an edge, as in a supercell."}, "notes": ["Each mass is that of one parabolic band with as many holes and the same conductivity or Seebeck coefficient. Those are of the holes alone, and count the undoped crystal's own among them.", "The values without an axis are for grains of all orientations side by side.", "While one sign of carrier conducts, the coefficient depends on how the relaxation time changes with energy, and not on its length. The second set of values has scattering in proportion to the density of states, which in doped crystals missed measurements by more, nearly always falling short, and sometimes had the wrong sign.", "The highest power factor is sought among the dopings of 10¹⁷ to 10²¹ per cm³ that give the coefficient the carriers' own sign, and leave the Fermi level within 0.5 eV of the gap.", "Doping only moves the Fermi level in the static crystal's bands, which is crude at 10²¹ per cm³. Phonon drag and polarons are left out, and whether the crystal can be so doped or so heated isn't calculated.", "The remaining notes are on the crystal's structure and ground state.", "The crystal lies 16 meV per atom above another structure of this formula, one from our own calculations in space group Pbca."], "caution": "The crystal's structure or ground state is in some doubt; see the notes after the results.", "structure": {"cell": {"a": 8.079, "b": 5.978, "c": 5.791}, "sites": [["Au", "4a", 0.0025, 0.2413, 0], ["As", "4a", 0.1003, 0.1348, 0.3932], ["Se", "4a", 0.0964, 0.6386, 0.1003]], "relaxed_in": "r²SCAN+rVV10", "starting_structure": "a calculated one from the Open Quantum Materials Database"}, "values": {"net_doping_per_cm3": [1e+18, 1e+19, 1e+20, 1e+21], "seebeck_coefficient_microvolt_per_K": {"300 K": [549, 352, 169, 37], "600 K": [623, 436, 242, 71], "900 K": [117, 450, 284, 104]}, "seebeck_coefficient_with_scattering_by_density_of_states_microvolt_per_K": {"300 K": [489, 295, 127, 18], "600 K": [542, 389, 200, 36], "900 K": [-240, 330, 240, 59]}, "seebeck_coefficient_by_axis_microvolt_per_K": {"a": {"300 K": [555, 359, 175, 41], "600 K": [636, 444, 249, 79], "900 K": [326, 474, 292, 111]}, "b": {"300 K": [544, 348, 169, 27], "600 K": [616, 431, 236, 52], "900 K": [-4, 427, 272, 86]}, "c": {"300 K": [542, 345, 159, 35], "600 K": [604, 426, 232, 68], "900 K": [-45, 422, 277, 104]}}, "conductivity_over_relaxation_time_1e18_per_ohm_m_s": {"300 K": [0.057, 0.57, 5.5, 46], "600 K": [0.053, 0.53, 5.2, 43], "900 K": [0.16, 0.5, 4.7, 39]}, "conductivity_over_relaxation_time_by_axis_1e18_per_ohm_m_s": {"a": {"300 K": [0.082, 0.82, 8.2, 76], "600 K": [0.081, 0.8, 8.0, 71], "900 K": [0.19, 0.77, 7.5, 66]}, "b": {"300 K": [0.038, 0.38, 3.6, 29], "600 K": [0.034, 0.34, 3.3, 25], "900 K": [0.11, 0.31, 2.9, 22]}, "c": {"300 K": [0.051, 0.51, 4.8, 34], "600 K": [0.045, 0.44, 4.2, 32], "900 K": [0.16, 0.4, 3.7, 29]}}, "undoped_seebeck_coefficient_microvolt_per_K": {"600 K": -116, "900 K": -73}, "undoped_seebeck_coefficient_with_scattering_by_density_of_states_microvolt_per_K": {"600 K": -498, "900 K": -332}, "undoped_seebeck_coefficient_by_axis_microvolt_per_K": {"a": {"600 K": 156, "900 K": 161}, "b": {"600 K": -182, "900 K": -191}, "c": {"600 K": -314, "900 K": -212}}, "undoped_conductivity_over_relaxation_time_1e18_per_ohm_m_s": {"600 K": 0.009, "900 K": 0.16}, "undoped_conductivity_over_relaxation_time_by_axis_1e18_per_ohm_m_s": {"a": {"600 K": 0.0096, "900 K": 0.17}, "b": {"600 K": 0.0063, "900 K": 0.12}, "c": {"600 K": 0.011, "900 K": 0.18}}, "undoped_carriers_of_each_sign_per_cm3": {"600 K": 6.6e+16, "900 K": 1.3e+18}, "fermi_level_below_the_valence_band_top_eV": {"300 K": [-0.09, -0.03, 0.04, 0.23], "600 K": [-0.25, -0.13, 0.0, 0.21], "900 K": [-0.38, -0.25, -0.06, 0.19]}, "conductivity_mass_in_electron_masses": {"300 K": [0.49, 0.5, 0.51, 0.61], "600 K": [0.54, 0.54, 0.55, 0.66], "900 K": [0.59, 0.59, 0.6, 0.73]}, "seebeck_mass_in_electron_masses": {"300 K": [1.5, 1.5, 1.6, 1.2], "600 K": [1.5, 1.5, 1.5, 1.2], "900 K": [1.4, 1.4, 1.4, 1.3]}, "highest_power_factor_over_relaxation_time_1e10_W_per_m_K2_s": {"300 K": 16, "600 K": 36, "900 K": 52}, "doping_at_that_power_factor_per_cm3": {"300 K": 2e+20, "600 K": 3e+20, "900 K": 4e+20}, "seebeck_coefficient_at_that_power_factor_microvolt_per_K": {"300 K": 139, "600 K": 162, "900 K": 172}, "gap_of_these_bands_eV": 0.71}, "ground_state": {"method": "r²SCAN+rVV10", "program": "dft", "energy_above_hull_meV_per_atom": 16, "magnetic_order": "none"}, "notes_on_the_results": {"notes": ["The bands are r²SCAN's, corrected by a fit to HSE06's own levels at 38 k-points. Near the edges the fit misses a point that is left out of it by about 5 meV, on average.", "The bands have a gap of 0.71 eV. HSE06 was made self-consistent on a thin k-mesh, which can widen a narrow gap by about 0.05 eV.", "Within 0.3 eV of their top, the valence bands have maxima at a point near k = (0, 0.32, 0) (2 valleys, in one spin–orbit branch), at a point near k = (0, 0.08, 0.31) (2 valleys, in one spin–orbit branch, 0.01 eV lower), at a point near k = (0, 0, 0.31) (2 valleys, in one spin–orbit branch, 0.02 eV lower), at a point near k = (0, 0.32, 0) (2 valleys, in one spin–orbit branch, 0.05 eV lower) and further off at other points. Here k is in the reciprocal axes of the conventional cell. Valleys with a barrier of under 15 meV between them count as one. Where the coupling parts the spins, a valley that is named for a point may lie beside it. Where two bands cross, the interpolation can make the crossing look like a valley.", "The sums count the calculated bands' states within 1.2 eV of the band edges, with BoltzTraP2's limit on the Fermi function's argument (fd._FD_XMAX) set to 60. For the second set, our script finds the mean squared velocity at each energy in bins of 0.005 meV, on up to eight randomly shifted k-meshes.", "BoltzTraP2 interpolated the bands from 1,293 k-points that symmetry leaves distinct, and misses further points near the edges by about 2 meV. The crystal's lattice planes lie up to 8.1 Å apart, so each k-point near a band edge was put on a line of 12 across the zone, at right angles to those planes. As a check, the sums were repeated with lines of half as many, and with a Fourier series that is smoother from one line to the next, each time with other random shifts. That changes the given tables of Seebeck coefficients and conductivities by 3% or less, with a coefficient's size taken as at least 86 μV/K and at most 500.", "The undoped crystal's own electrons and holes change the coefficient by 10 μV/K or more up to 10¹⁸ per cm³ at 600 K and up to 10¹⁹ at 900 K, and the second set's often at heavier doping and lower temperature too. Those values hang on the gap, and on giving electrons and holes the same relaxation time.", "The undoped values hang on the gap, and the coefficient above all on the assumption that electrons and holes have the same relaxation time. At 600 K they hold only for a perfect crystal, since a real one's defects can outnumber so few carriers. At 300 K so few carriers cross the gap that they aren't given.", "The remaining notes are on the crystal's structure and ground state.", "In r²SCAN+rVV10, a gap as narrow as this crystal's is often half the real one, or less."]}, "run_times": {"this_property": ["r²SCAN single point, 2 runs (12 atoms): 16 s (36 k-points) and 50 s (150 k-points) on 4 vCPUs (AMD EPYC).", "r²SCAN single point with band energies (12 atoms, 90 k-points, bands at 116 k-points): 23 s on 16 vCPUs (AMD EPYC).", "r²SCAN single point with band energies, 2 runs (12 atoms, 90 k-points): 26 s (bands at 10 k-points) and 34 s (bands at 31 k-points) on 4 vCPUs (AMD EPYC).", "r²SCAN+SOC single point with band energies, 11 runs (12 atoms, 72 k-points): from 17 s (bands at 12 k-points) to 95 s (bands at 59 k-points) on 16 vCPUs, summing to 9.7 min.", "Gaussian-process model of a hybrid's correction to the bands, 3 runs: 2 s each on 4 vCPUs (AMD EPYC), summing to 6 s.", "HSE06+SOC single point with band energies, 4 runs (12 atoms, 18 k-points, light settings): from 2.0 min (bands at 6 k-points) to 3.0 min (bands at 9 k-points) on 32 vCPUs (Intel Xeon), summing to 9.7 min.", "r²SCAN+SOC single point with band energies, 11 runs (12 atoms, 72 k-points, bands at 77 k-points): 1.9 to 4.2 min each on 16 vCPUs (Intel Xeon), summing to 28 min.", "BoltzTraP2, band interpolation and Boltzmann transport, 3 runs (12 atoms, 16 bands): from 32 s to 65 s (both of those: 1,293 irreducible k-points) on 4 vCPUs (AMD EPYC), summing to 2.6 min.", "BoltzTraP2, band interpolation and search for valleys (12 atoms, 16 bands, 452 irreducible k-points): 18 s on 4 vCPUs (AMD EPYC).", "Together these used 16 vCPU-hours."]}}